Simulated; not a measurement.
{"formula": "MgBeSn2As4", "space_group": "I-4", "property": "point defect", "of": {"defect": "Al on Sn's site", "site": ["Sn", "2d", 0, 0.5, 0.75]}, "method": {"name": "HSE06 supercell at one k-point, with the atoms held where r²SCAN+rVV10 left them after a search in PBEsol, and corrected for its size", "program": "VASP 6.6.1, with our DFT code for the band gap and the permittivities, and pydefect 0.10.1 for the correction"}, "notes": ["Only the nearest neighbours are listed, so longer bonds may be left out.", "A shallow level's depth isn't the hybrid's own, since the model takes its mass and permittivity from the study in r²SCAN.", "The remaining notes are on the crystal's structure and ground state.", "With spin–orbit coupling a gap in r²SCAN+rVV10 is usually too narrow, so it needn't be nearer the real one than the gap without."], "caution": "The crystal's structure or ground state is in some doubt; see the notes after the results.", "structure": {"cell": {"a": 5.787, "c": 11.729}, "sites": [["Mg", "2a", 0, 0, 0], ["Be", "2c", 0, 0.5, 0.25], ["Sn", "2b", 0, 0, 0.5], ["Sn", "2d", 0, 0.5, 0.75], ["As", "8g", 0.2217, 0.273, 0.1341]], "relaxed_in": "r²SCAN+rVV10", "starting_structure": "a calculated one from the Open Quantum Materials Database"}, "values": {"host_band_gap_eV": 1.27, "stable_charges": [0, -1], "transition_levels": [{"charges": "0/-1", "above_valence_band_eV": 0.04, "below_conduction_band_eV": 1.23, "kind": "shallow acceptor"}]}, "ground_state": {"method": "r²SCAN+rVV10", "program": "our DFT code", "energy_above_hull_meV_per_atom": 23, "magnetic_order": "none"}, "notes_on_the_results": {"notes": ["Charges from +1 to −1 were calculated, in a supercell of 48 atoms whose images lie 10.9 Å apart. There, at one mean-value k-point, away from Γ, VASP relaxed eight defect structures with PBEsol, and then, with r²SCAN+rVV10, the best at each charge that the defect held. A relaxation stops, often at its first step in the second functional, once it is predicted to gain under 4 meV more in the first or 8 meV in the second, and that gain is counted. One that runs out of steps may have up to 50 meV left. The size correction (after Kumagai and Oba) uses a static permittivity of 13.0 to 13.3 by axis. Of two sites it is on the one that is lowest at a charge of −1, by 0.00 eV in PBEsol. Its other charges were started only there, and on another site its levels may differ.", "VASP then ran HSE06 on two of the defect's structures and on the perfect cell, with the atoms held. Those are the states that were stable in r²SCAN or might become so, and the hybrid hasn't tested any other charge. The valence-band top is the perfect cell's highest level, moved by r²SCAN's step from its k-point to the true top, and the gap of 1.3 eV is HSE06's by our DFT code. These values leave out spin–orbit coupling, which narrows the ground state's gap by 0.10 eV.", "As the Fermi level rises through the gap, the defect's charge goes from 0 to −1. (0/−1) is shallow: no deeper state of its hole was found, and a hydrogen-like model with a calculated band mass of 0.46 free-electron masses binds it by roughly 0.037 eV. No positive state was found to be stable in the gap.", "Counting from the valence-band top, the study from r²SCAN+rVV10's energies, in the same gap, has (0/−1) shallow, about 0.037 eV from the valence-band top by a hydrogen-like model.", "At a charge of −1, it has 4 As at 2.48 Å, where Sn had 4 As at 2.63 Å.", "The remaining notes are on the crystal's structure and ground state.", "At its size, the gap in r²SCAN+rVV10 is typically 20 to 40% too narrow, by our tests, and can be under half the real one."], "on_the_method": {"known_error": "Only two deep acceptors' levels were checked, which were 0.06 and 0.13 eV deeper than measured."}}, "run_times": {"this_property": ["Our DFT code, r²SCAN single point, 2 runs (8 atoms): 7 s (200 k-points) and 8 s (4×4×4 k-mesh) on 4 vCPUs.", "Our DFT code, r²SCAN single point with band energies, 2 runs (8 atoms, 128 k-points): 10 s (bands at 8 k-points) and 16 s (bands at 97 k-points) on 4 vCPUs.", "Our DFT code, HSE06 single point with band energies (8 atoms, 75 k-points, bands at 2 k-points): 49 s on 16 vCPUs (AMD EPYC).", "Our DFT code, r²SCAN single point with band energies (8 atoms, 5×5×5 k-mesh, bands at 4 k-points): 8 s on 4 vCPUs (Intel Xeon 6975P-C).", "Our DFT code, r²SCAN DFPT Γ-point phonons, permittivity and Born charges with their ground state (8 atoms, 128 k-points, 9×9×9 k-mesh for the density and further k-points of its own for the field's response): 9.2 min on 4 vCPUs (Intel Xeon Platinum 8259CL).", "pydefect, finite-size charge corrections, 8 runs: 2 to 3 s each on 4 vCPUs (AMD EPYC), summing to 22 s.", "Its runs, timed or not, include those on the perfect crystal, and the semilocal search for the defect's structures."]}}